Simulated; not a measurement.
{"formula": "Ca2Co12P7", "space_group": "P-6", "property": "vacancy", "of": {"defect": "P vacancy", "site": ["P", "1e", "2/3", "1/3", 0], "charge": 0}, "method": {"name": "r²SCAN supercell, relaxed in a fixed cell", "program": "dft", "known_error": "In 25 pure metals the vacancy's energy was 0.3 eV from the measured one on average and up to 1.1 eV off; no alloy or metallic compound was checked, and of magnetic compounds only two oxides, whose O vacancies were 0.3 and 0.9 eV too high."}, "notes": ["It is in a ferromagnetic supercell of 63 atoms that repeats every 9.6 Å.", "In the compound the chemical potential of P is at most its element's, and wherever it is lower, the vacancy costs less by as much.", "An element's sites are numbered in the order in which the structure lists them.", "The remaining notes are on the crystal's structure and ground state.", "r²SCAN can give a metal moments that are too large, or that the real one lacks, and can choose the wrong order."], "structure": {"cell": {"a": 8.929, "c": 3.592}, "sites": [["Ca", "1a", 0, 0, 0], ["Ca", "1d", "1/3", "2/3", 0.5], ["Co", "3j", 0.093, 0.391, 0], ["Co", "3j", 0.3938, 0.2166, 0], ["Co", "3k", 0.0505, 0.7647, 0.5], ["Co", "3k", 0.5476, 0.1246, 0.5], ["P", "1e", "2/3", "1/3", 0], ["P", "3j", 0.0794, 0.6347, 0], ["P", "3k", 0.264, 0.0428, 0.5]], "relaxed_in": "r²SCAN", "starting_structure": "a measured one from the Crystallography Open Database"}, "values": {"formation_energy_with_its_atom_put_in_its_element_eV": 2.86, "the_same_with_no_atom_moved_eV": 3.61, "element_as": "black P (space group Cmce; measured enthalpies usually start from red P or else from white P, which lies higher)", "change_of_net_moment_muB": 1.3}, "ground_state": {"method": "r²SCAN", "program": "dft", "energy_above_hull_meV_per_atom": 0, "magnetic_order": "ferromagnetic"}, "notes_on_the_results": {"notes": ["Of the sites that DFT relaxed, the cheapest is P1.", "Relaxing moves the nearest atoms: 9 Co by between 0.29 Å inwards and 0.09 Å outwards. The distances that shorten by 0.4 Å or more, to under 3.6 Å, are 3 Co–Co from 3.67 to 3.16 Å.", "A learned potential (PET-OMat) gave DFT its first guesses, and found no other low minimum by pushing the atoms around this vacancy. Also relaxed: P2, 1.36 eV higher (its largest move is Co's 0.22 Å). That comparison is only on the relaxation's coarser k-points. A further site was relaxed only with that potential, which puts P3 higher, though it can misrank them."]}, "run_times": {"this_property": ["The learned potential PET-OMat, relaxations of a supercell with a vacancy (62 atoms, 3 defect positions): 42 s on 16 vCPUs (AMD EPYC).", "r²SCAN relaxation in a fixed cell, 3 runs (3×3×3 k-mesh, spin-polarised): from 1.9 min (62 atoms, 6 steps) to 3.8 min (62 atoms, 5 steps) on 16 vCPUs (AMD EPYC), summing to 9.0 min.", "r²SCAN single point, 4 runs (spin-polarised): from 93 s (21 atoms, 648 k-points) to 6.4 min (62 atoms, 6×6×6 k-mesh) on 16 vCPUs, summing to 12 min.", "r²SCAN single point (21 atoms, 81 k-points, spin-polarised): 48 s on 4 vCPUs (AMD EPYC).", "Together these used 5.8 vCPU-hours.", "Its runs, timed or not, include those on the perfect crystal, but not any shared ones behind its element's energy."]}}